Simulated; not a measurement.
{"formula": "RbBiHgF6", "space_group": "P312", "property": "relaxed structure and formation energy", "method": {"name": "r²SCAN", "program": "dft", "known_error": "On oxides and halides in our tests, it missed measured formation enthalpies by 0.07 eV per atom and volumes by 1% on average. Its competing phases and elements may have used any of our builds. Put on one zero, their energies agreed within 0.13 meV per atom in nine of ten, but about one magnetic run in fifty ended in another state."}, "notes": ["A learned potential took the relaxation's first steps, and DFT finished it. No distortion of lower symmetry was looked for, except any that an order of spins or orbitals brings, so the crystal may be unstable against one.", "The values with spin–orbit coupling rest on a further run, with no atom moved. All the others leave it out. In our tests on four compounds of Pb, formation energies lay 0.12 eV per atom below measured enthalpies on average without the coupling, and 0.03 below with it.", "The hull is built from a list of measured and predicted phases of these elements, in the same method. Most of those were relaxed by a learned potential and then loosely by DFT, which in a few left the potential's cell as it was.", "Without spin–orbit coupling, which lowers free atoms of Tl, Pb, Bi and Po, the cohesive energy is too high.", "The formation energy is relative to bcc Rb, rhombohedral Bi, solid Hg and F₂ molecules.", "Our list of phases has no other structure of this formula, so none was compared.", "Without spin–orbit coupling, the gap in r²SCAN of a compound of Pb, Bi or Po can be far wider than the real one, as it is in PbTe and Bi₂Te₃.", "With spin–orbit coupling a gap in r²SCAN is usually too narrow, so it needn't be nearer the real one than the gap without."], "structure": {"cell": {"a": 6.251, "c": 5.611}, "sites": [["Rb", "1a", 0, 0, 0], ["Bi", "1d", "1/3", "2/3", 0.5], ["Hg", "1f", "2/3", "1/3", 0.5], ["F", "6l", 0.0061, 0.376, 0.7088]], "relaxed_in": "r²SCAN", "before_relaxation": {"source": "a calculated one from the Alexandria database", "space_group": "P312", "cell": {"a": 6.339, "c": 5.637}, "sites": [["Rb", "1a", 0, 0, 0], ["Bi", "1d", "1/3", "2/3", 0.5], ["Hg", "1f", "2/3", "1/3", 0.5], ["F", "6l", 0.0084, 0.3783, 0.7106]]}}, "values": {"formation_energy_eV_per_atom": -2.308, "energy_above_hull_meV_per_atom": 79, "cohesive_energy_eV_per_atom": 3.28, "band_gap_eV": 3.84, "gap_is_direct": false, "least_direct_gap_eV": 3.87, "density_g_per_cm3": 5.33, "volume_Å3_per_atom": 21.1, "magnetic_order": "none", "formation_energy_with_spin_orbit_eV_per_atom": -2.236, "band_gap_with_spin_orbit_eV": 3.68, "least_direct_gap_with_spin_orbit_eV": 3.68, "dimensions_of_bonding": 3, "is_polar": false, "nearest_neighbours_Å": {"Bi–F": 2.27, "Hg–F": 2.32, "Rb–F": 2.85}, "neighbours": {"Rb": "6 F at 2.85 Å [RbF₆ octahedron]", "Bi": "6 F at 2.27 Å [BiF₆ octahedron, angles 77 to 96°]", "Hg": "6 F at 2.32 Å [HgF₆ octahedron, angles 75 to 97°]", "F": "1 Bi at 2.27 Å, 1 Hg at 2.32 Å (Bi–F–Hg 104°) and 1 Rb at 2.85 Å"}, "shortest_distances_of_other_pairs_Å": {"Bi–Hg": 3.61}, "lowest_mixture_of_other_formulas": [{"formula": "RbBiF4", "space_group": "Pnma", "share_of_atoms": 0.667, "formation_energy_eV_per_atom": -2.774, "structure_is_by_analogy": true}, {"formula": "HgF2", "space_group": "Fm-3m", "share_of_atoms": 0.333, "formation_energy_eV_per_atom": -1.614, "structure_is_from": "the Materials Project"}], "energy_above_that_mixture_meV_per_atom": 79}, "notes_on_the_results": {"notes": ["Through its 6 F, Bi shares edges with 3 Hg. Through its 6 F, Hg shares edges with 3 Bi. That count leaves out Rb.", "No moments survive from a start with parallel spins.", "The band gap is indirect, from K to M. The least direct gap lies at a point near k = (0.35, 0.3, 0.04). Here k is in the reciprocal axes of the conventional cell."]}, "run_times": {"relaxation_and_ground_state": ["The learned potential PET-MAD, first guess at the structure, which DFT may not use (9 atoms): 22 s on 4 vCPUs (Intel Xeon).", "r²SCAN single point, 3 runs (9 atoms): from 11 s (4×4×4 k-mesh) to 16 s (252 k-points) on 4 vCPUs (Intel Xeon), summing to 43 s.", "r²SCAN relaxation (9 atoms, 4×4×4 k-mesh, 5 steps): 13 s on 4 vCPUs (Intel Xeon).", "r²SCAN single point with band energies, 2 runs (9 atoms, 4×4×4 k-mesh): 18 s (bands at 26 k-points) and 24 s (bands at 56 k-points) on 4 vCPUs (Intel Xeon).", "r²SCAN+SOC single point with band energies, 2 runs (9 atoms, 4×4×4 k-mesh): 12 s (bands at 11 k-points) and 14 s (with a search for the band edges over many further k-points) on 16 vCPUs (Intel Xeon).", "Together these used 15 vCPU-minutes."]}}